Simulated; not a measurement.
{"formula": "Sc4Ga2Al5", "space_group": "P2/m", "property": "plasma frequency and Fermi velocity", "method": {"name": "r²SCAN", "program": "The DFT code and BoltzTraP2 26.3.1", "known_error": "In our tests on 28 metals, its plasma frequencies missed the measured ones by 13% in the median and were mostly too high, most of all in the magnets Fe and FeSn, at 1.7 and 2.6 times the measured."}, "notes": ["BoltzTraP2 interpolated the bands from 1991 irreducible k-points. The sums over the Fermi surface are at 300 K, without spin–orbit coupling. The plasma frequency is Drude's, unscreened. All electrons are taken to have one mean free path λ, which isn't calculated. Correlations that make electrons heavier are left out."], "values": {"plasma_frequency_eV": 3.5, "rms_fermi_velocity_1e5_m_per_s": 4.18, "resistivity_times_mean_free_path_1e-16_ohm_m2": 18.1, "lowest_plasma_frequency_eV": 2.98, "highest_plasma_frequency_eV": 4.19, "resistivity_times_mean_free_path_along_best_axis_1e-16_ohm_m2": 14.0, "resistivity_times_mean_free_path_along_worst_axis_1e-16_ohm_m2": 22.6}, "structure": {"cell": {"a": 7.094, "b": 3.143, "c": 9.179, "beta": 94.39}, "sites": [["Sc", "2m", 0.2235, 0, 0.5568], ["Sc", "2m", 0.3325, 0, 0.1149], ["Ga", "2n", 0.4387, 0.5, 0.365], ["Al", "1b", 0, 0.5, 0], ["Al", "2n", 0.0628, 0.5, 0.2967], ["Al", "2n", 0.3051, 0.5, 0.835]], "relaxed_in": "r²SCAN", "starting_structure": "a calculated one from the Alexandria database"}, "ground_state": {"method": "r²SCAN", "program": "dft", "energy_above_hull_meV_per_atom": 103, "magnetic_order": "none"}, "notes_on_the_results": {"notes": ["The plasma frequency is 4.19 eV along b, 3.21 at 14° from [10−1] and 2.98 at 22° from the normal to the bc plane, with a root mean square of 3.50. On their own k-mesh, these sums have 0.50 states per eV and atom at the Fermi level.", "The resistivity times λ is 14.0 × 10⁻¹⁶ Ω m² along b, 20.0 at 13° from c and 22.6 at 13° from the normal to the bc plane, with a harmonic mean of 18.1."]}, "run_times": {"this_property": ["r²SCAN single point with band energies, 7 runs (11 atoms, 240 k-points): from 12 s (bands at 105 k-points) to 37 s (bands at 1,991 k-points) on 16 vCPUs (AMD EPYC), summing to 1.9 min.", "BoltzTraP2, band interpolation and Boltzmann transport, 4 runs (11 atoms, 7 bands): from 4 s (105 irreducible k-points) to 22 s (1,991 irreducible k-points) on 4 vCPUs (AMD EPYC), summing to 37 s.", "Together these used 34 vCPU-minutes."]}}